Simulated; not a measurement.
{"material": "amorphous SiO₂/largely crystalline HfO₂ with an oxide layer of 75% V and 25% Ge", "family": "dipole layers between amorphous silica and largely crystalline hafnia", "design": {"dopant": "Ge", "codopant": "V", "share": 75}, "added_cations_1e14_per_cm2": {"Ge": 1.81, "V": 5.44}, "method": "Learned potentials made this structure. NEP89 quenched the two films, and PET-MAD relaxed them, and then, with every mass set to 25 u, melted the middle of the stack at 5000 K, held it at 3200 K for 4.5 ps, cooled it to 1400 K in 9 ps and then to 100 K, and relaxed it. r²SCAN at 500 eV (PAW, Γ point, dipole correction) then relaxed it for up to 12 steps, towards 0.12 eV/Å. Atoms tagged 0 stayed where the potentials put them, and those tagged 2 moved as one body. The undoped stacks' and crystalline oxides' values were calculated beforehand in the DFT code, with the same PAW files. A threshold shift is the vacuum step of a blank, which is the same stack with a layer of HfO₂, less this stack's.", "check_against_measurements": "This method missed its check: for six elements, differences between mean shifts were 0.32 V off, where 0.25 was allowed and predicting no change gives 0.44. That supports a large change's direction, and not its size. The other quantities are unchecked. No measured shift was compared for Ge. No measured shift was compared for V.", "limits": "There is no silicon channel, gate metal or fixed charge, and the layer was put at the interface by hand. The potentials have no explicit long-range electrostatics. PET-MAD's energies favour large dipoles more than r²SCAN's do, so it probably exaggerates differences between layers. The slab's free faces can set its gap. The melt's height is fixed by an assumed volume for each oxide, which the added thickness mostly repeats.", "note": "This is one small glass. Its step scatters from glass to glass by 0.6 to 1.2 V, depending on the layer, so only the mean of many is a prediction. A state's shares are as the DFT code divides it among the atoms, and another division would give other shares.", "zero_of_the_shifts": "The blank only adds HfO₂ to HfO₂, which should shift nothing, yet its vacuum step lies 0.26 ± 0.05 V from that of the stack with no layer, for an unknown cause. So the zero of these shifts is unsure by about that much, and those from the blank were mostly more negative than the measured ones.", "threshold_shift_of_all_cells_V": {"mean": -0.283, "standard_error": 0.065, "cells": 126, "mean_from_the_stack_with_no_layer": -0.012}, "r2SCAN": {"vacuum_step_hafnia_less_silica_eV": -1.186, "slab_gap_eV": 2.345, "highest_filled_state_shares": {"O": 0.95, "Si": 0.0, "Hf": 0.04, "V": 0.0, "Ge": 0.0}, "lowest_empty_state_shares": {"O": 0.28, "Si": 0.0, "Hf": 0.02, "V": 0.69, "Ge": 0.01}, "threshold_shift_V": -0.109, "largest_force_left_eV_per_angstrom": 0.078, "dopants": {"Ge": {"effective_coordination_number": 3.99, "oxygen_bond_angstrom": 1.741, "share_of_its_oxygens_on_Si": 0.38, "share_of_its_oxygens_on_Hf": 0.0}, "V": {"effective_coordination_number": 3.77, "oxygen_bond_angstrom": 1.706, "share_of_its_oxygens_on_Si": 0.0, "share_of_its_oxygens_on_Hf": 0.71}}, "Si_O_Si_bridges": 46, "oxygens_on_one_Si": 4, "O_O_bonds": 0}, "structure_from_the_learned_potentials": {"cell_angstrom": [10.5, 10.5, 30.0], "elements": "O O Si O O O O Si O O O Si O O O Si O Si Si O O O O O O O Si O Si Si O O O Si O O Si O Si O Si O O O O Si O O Si O Si O O O O Si O O Si O O Si Si O O Si Si O Si Si O O O O Hf O O O O O O O O O Hf Hf O Hf Hf O O Hf O Hf O O O Hf O Hf Hf O O O O O O Hf Hf O O O Hf Hf O O Hf O Hf O O Hf O O O Hf O O O O Hf Hf O Hf O O O Hf O O O O Hf Hf O O O V O O O O O O O O O Ge V O O V V O V O Ge O O V O", "tags": "100010011000011001001011001001101010111110011001111100111000010011110011221211122212221211122112112121212221221112121211222212211112221121112121111111111111111111111111111", "positions_angstrom": [[6.441, 9.137, 10.027], [10.329, 9.98, 5.59], [3.38, 1.358, 6.293], [6.757, 5.049, 8.487], [0.837, 9.387, 10.021], [6.169, 8.656, 5.79], [4.841, 9.188, 7.972], [1.91, 0.072, 13.34], [4.482, 7.211, 12.07], [3.032, 5.545, 5.364], [8.821, 7.913, 5.666], [7.364, 7.682, 6.333], [7.902, 3.769, 6.518], [8.131, 7.3, 10.492], [3.129, 2.114, 10.509], [0.332, 0.782, 6.408], [10.494, 8.426, 7.698], [4.171, 2.084, 9.287], [10.331, 9.633, 8.787], [9.469, 2.91, 8.514], [8.956, 4.215, 10.729], [4.723, 3.605, 9.114], [4.492, 6.311, 9.564], [5.197, 0.853, 9.637], [10.488, 4.592, 6.81], [1.016, 7.548, 5.399], [10.137, 3.556, 9.826], [3.54, 8.05, 6.027], [9.413, 3.357, 6.953], [3.792, 7.38, 10.617], [9.904, 3.428, 13.056], [0.295, 0.471, 8.012], [0.293, 2.439, 10.791], [10.304, 8.426, 6.068], [2.189, 7.196, 10.757], [1.853, 0.997, 5.972], [1.184, 8.387, 11.243], [2.065, 3.171, 12.615], [3.34, 2.277, 12.11], [5.974, 4.878, 11.076], [0.577, 2.521, 12.397], [9.912, 2.078, 6.086], [6.963, 6.157, 6.029], [5.092, 5.134, 13.661], [0.774, 4.616, 9.284], [3.625, 4.202, 6.131], [1.872, 6.428, 7.53], [1.817, 9.207, 12.478], [7.73, 8.437, 9.407], [3.914, 8.968, 10.267], [5.487, 4.981, 9.545], [0.613, 1.018, 12.993], [3.558, 1.579, 7.9], [3.666, 2.724, 5.441], [4.786, 2.913, 12.394], [5.075, 9.745, 9.462], [3.255, 0.848, 12.849], [4.324, 0.111, 5.826], [2.386, 6.914, 6.046], [5.187, 4.408, 6.498], [7.48, 7.823, 7.932], [8.817, 7.273, 11.958], [4.714, 9.126, 6.371], [2.556, 3.998, 7.354], [10.348, 7.672, 11.752], [8.712, 4.27, 12.342], [5.771, 4.177, 12.526], [4.946, 7.632, 14.844], [6.7, 4.818, 6.875], [1.29, 4.928, 7.766], [8.767, 5.839, 12.693], [8.821, 9.632, 9.321], [6.422, 5.653, 24.571], [1.172, 8.407, 22.81], [7.692, 2.876, 17.75], [1.164, 5.679, 22.619], [5.547, 10.304, 18.635], [6.042, 1.774, 20.711], [4.534, 8.03, 19.393], [4.676, 8.409, 22.799], [4.675, 0.434, 22.614], [6.423, 0.403, 24.566], [3.497, 6.592, 17.084], [2.92, 5.654, 24.565], [9.925, 9.527, 23.108], [8.171, 1.69, 24.203], [3.084, 4.376, 20.99], [8.171, 6.939, 24.201], [1.208, 0.595, 20.461], [3.358, 1.731, 20.184], [9.586, 3.388, 17.346], [4.672, 1.692, 24.197], [4.671, 3.158, 22.808], [4.652, 0.21, 20.546], [2.673, 6.844, 20.404], [9.922, 8.092, 24.635], [1.43, 9.572, 18.835], [6.55, 8.512, 19.314], [6.42, 8.094, 24.622], [4.616, 6.188, 20.544], [4.672, 6.944, 24.192], [8.062, 8.251, 13.042], [6.42, 2.844, 24.632], [3.246, 1.067, 17.532], [1.168, 3.155, 22.808], [9.919, 5.65, 24.571], [8.178, 8.404, 22.81], [9.985, 8.408, 19.323], [9.918, 4.274, 23.101], [9.919, 2.842, 24.628], [8.159, 1.0, 18.696], [8.012, 3.396, 19.671], [8.091, 5.41, 20.474], [2.919, 4.275, 23.101], [8.158, 6.619, 15.515], [2.926, 8.093, 24.622], [2.572, 7.894, 18.617], [9.926, 0.401, 24.58], [8.206, 1.586, 20.64], [6.543, 6.854, 20.387], [2.92, 2.843, 24.628], [2.925, 9.526, 23.097], [8.178, 0.428, 22.623], [4.673, 5.679, 22.615], [9.972, 4.708, 20.958], [1.17, 1.69, 24.2], [2.927, 0.402, 24.564], [1.477, 4.124, 18.647], [6.842, 4.46, 16.577], [6.446, 9.617, 20.966], [4.747, 3.248, 20.04], [6.422, 4.275, 23.102], [8.169, 3.15, 22.808], [1.169, 6.941, 24.199], [10.201, 9.681, 20.836], [5.398, 0.752, 15.923], [8.17, 5.678, 22.619], [1.303, 5.302, 20.297], [6.204, 4.474, 21.063], [2.881, 9.818, 21.014], [1.168, 0.432, 22.619], [0.772, 6.872, 18.949], [6.429, 9.527, 23.097], [1.634, 0.127, 16.819], [10.058, 10.395, 16.773], [10.322, 8.114, 14.606], [8.303, 8.977, 18.294], [8.434, 10.464, 16.977], [5.59, 2.518, 18.129], [2.484, 6.723, 14.173], [7.285, 3.713, 12.893], [0.786, 1.436, 18.57], [0.61, 5.913, 15.985], [1.98, 10.292, 14.91], [3.862, 9.084, 17.041], [6.196, 7.32, 17.368], [8.259, 5.809, 18.31], [8.582, 8.138, 14.704], [4.61, 7.686, 16.542], [7.838, 9.372, 15.683], [4.698, 4.98, 19.039], [1.174, 7.236, 15.349], [7.372, 5.995, 16.92], [1.317, 2.252, 16.259], [0.695, 2.914, 17.672], [10.118, 1.799, 20.898], [4.14, 6.608, 13.644], [7.931, 1.426, 16.302], [1.498, 8.315, 16.698], [4.933, 0.993, 17.415], [9.01, 7.228, 20.408]]}, "structure_after_r2SCAN": {"cell_angstrom": [10.5, 10.5, 30.0], "elements": "O O Si O O O O Si O O O Si O O O Si O Si Si O O O O O O O Si O Si Si O O O Si O O Si O Si O Si O O O O Si O O Si O Si O O O O Si O O Si O O Si Si O O Si Si O Si Si O O O O Hf O O O O O O O O O Hf Hf O Hf Hf O O Hf O Hf O O O Hf O Hf Hf O O O O O O Hf Hf O O O Hf Hf O O Hf O Hf O O Hf O O O Hf O O O O Hf Hf O Hf O O O Hf O O O O Hf Hf O O O V O O O O O O O O O Ge V O O V V O V O Ge O O V O", "tags": "100010011000011001001011001001101010111110011001111100111000010011110011221211122212221211122112112121212221221112121211222212211112221121112121111111111111111111111111111", "positions_angstrom": [[6.46, 9.123, 10.025], [10.329, 9.98, 5.59], [3.38, 1.358, 6.293], [6.757, 5.049, 8.487], [0.835, 9.328, 10.014], [6.169, 8.656, 5.79], [4.841, 9.188, 7.972], [2.007, -0.029, 13.301], [4.602, 7.186, 12.056], [3.032, 5.545, 5.364], [8.821, 7.913, 5.666], [7.364, 7.682, 6.333], [7.902, 3.769, 6.518], [8.159, 7.292, 10.499], [3.14, 2.089, 10.481], [0.332, 0.782, 6.408], [10.494, 8.426, 7.698], [4.192, 2.077, 9.274], [10.331, 9.633, 8.787], [9.469, 2.91, 8.514], [9.012, 4.162, 10.731], [4.723, 3.605, 9.114], [4.569, 6.313, 9.564], [5.227, 0.852, 9.615], [10.488, 4.592, 6.81], [1.016, 7.548, 5.399], [10.184, 3.512, 9.825], [3.54, 8.05, 6.027], [9.413, 3.357, 6.953], [3.876, 7.373, 10.622], [9.983, 3.359, 13.054], [0.295, 0.471, 8.012], [0.35, 2.392, 10.786], [10.304, 8.426, 6.068], [2.281, 7.145, 10.721], [1.853, 0.997, 5.972], [1.23, 8.298, 11.199], [2.139, 3.086, 12.624], [3.397, 2.198, 12.078], [6.032, 4.806, 11.064], [0.65, 2.443, 12.396], [9.912, 2.078, 6.086], [6.963, 6.157, 6.029], [5.22, 4.999, 13.626], [0.801, 4.59, 9.282], [3.625, 4.202, 6.131], [1.872, 6.428, 7.53], [1.84, 9.111, 12.446], [7.748, 8.423, 9.41], [3.957, 8.966, 10.291], [5.514, 4.96, 9.551], [0.71, 0.939, 12.999], [3.558, 1.579, 7.9], [3.666, 2.724, 5.441], [4.862, 2.799, 12.336], [5.102, 9.742, 9.46], [3.331, 0.74, 12.749], [4.324, 0.111, 5.826], [2.386, 6.914, 6.046], [5.187, 4.408, 6.498], [7.48, 7.823, 7.932], [8.898, 7.182, 11.936], [4.714, 9.126, 6.371], [2.556, 3.998, 7.354], [10.446, 7.467, 11.678], [8.779, 4.181, 12.339], [5.865, 4.044, 12.482], [5.295, 7.451, 14.803], [6.7, 4.818, 6.875], [1.29, 4.928, 7.766], [8.762, 5.754, 12.679], [8.823, 9.633, 9.318], [7.005, 5.413, 24.532], [1.755, 8.167, 22.772], [8.252, 2.7, 17.711], [1.747, 5.44, 22.58], [6.083, 10.092, 18.59], [6.598, 1.56, 20.684], [5.101, 7.822, 19.387], [5.259, 8.169, 22.76], [5.258, 0.194, 22.575], [7.006, 0.163, 24.528], [3.983, 6.401, 17.106], [3.503, 5.415, 24.526], [10.508, 9.287, 23.069], [8.754, 1.45, 24.164], [3.67, 4.138, 20.944], [8.754, 6.699, 24.162], [1.775, 0.374, 20.425], [3.937, 1.487, 20.086], [10.148, 3.238, 17.365], [5.255, 1.452, 24.158], [5.254, 2.918, 22.769], [5.227, -0.017, 20.512], [3.263, 6.621, 20.404], [10.505, 7.852, 24.596], [1.977, 9.392, 18.814], [7.108, 8.287, 19.27], [7.003, 7.855, 24.584], [5.21, 5.967, 20.519], [5.255, 6.704, 24.153], [8.302, 8.201, 13.079], [7.003, 2.604, 24.593], [3.792, 0.89, 17.359], [1.751, 2.915, 22.769], [10.502, 5.41, 24.532], [8.761, 8.164, 22.771], [10.54, 8.195, 19.293], [10.5, 4.034, 23.062], [10.502, 2.602, 24.589], [8.698, 0.803, 18.668], [8.568, 3.194, 19.646], [8.671, 5.199, 20.442], [3.502, 4.035, 23.062], [8.564, 6.447, 15.448], [3.508, 7.854, 24.583], [3.13, 7.708, 18.648], [10.508, 0.162, 24.541], [8.762, 1.383, 20.615], [7.134, 6.643, 20.353], [3.502, 2.604, 24.589], [3.508, 9.287, 23.058], [8.761, 0.188, 22.584], [5.256, 5.439, 22.576], [10.555, 4.484, 20.913], [1.753, 1.451, 24.161], [3.51, 0.163, 24.526], [2.095, 3.935, 18.601], [7.355, 4.256, 16.57], [7.025, 9.399, 20.918], [5.315, 3.032, 19.977], [7.005, 4.036, 23.063], [8.752, 2.911, 22.769], [1.752, 6.701, 24.16], [10.773, 9.451, 20.808], [6.036, 0.504, 15.918], [8.752, 5.438, 22.58], [1.886, 5.09, 20.265], [6.77, 4.259, 21.024], [3.454, 9.586, 20.971], [1.75, 0.192, 22.58], [1.362, 6.666, 18.943], [7.012, 9.287, 23.058], [2.122, -0.046, 16.799], [10.548, 10.2, 16.766], [10.655, 8.042, 14.613], [8.854, 8.775, 18.299], [8.929, 10.316, 16.985], [6.157, 2.294, 18.089], [2.745, 6.598, 14.19], [7.366, 3.561, 12.845], [1.341, 1.246, 18.527], [0.882, 5.835, 16.033], [2.216, 10.154, 14.851], [4.358, 8.89, 17.038], [6.683, 7.108, 17.328], [8.81, 5.662, 18.254], [8.919, 8.016, 14.698], [5.08, 7.487, 16.523], [8.233, 9.205, 15.758], [5.299, 4.778, 18.998], [1.483, 7.134, 15.372], [7.872, 5.805, 16.892], [1.837, 2.109, 16.216], [1.259, 2.744, 17.648], [10.674, 1.566, 20.858], [4.37, 6.516, 13.618], [8.508, 1.286, 16.26], [1.985, 8.158, 16.69], [5.481, 0.78, 17.373], [9.608, 7.003, 20.388]]}, "run_times": ["melt and quench of 2 cells with the learned potential PET-MAD, 64 runs (171 atoms): 2,425 to 5,981 s each on 4 vCPUs (AMD EPYC, Intel Xeon).", "r²SCAN relaxation, 128 runs (171 atoms): 120 to 1,253 s each on 16 vCPUs (AMD EPYC, Intel Xeon).", "HSE06 single point, 4 runs (171 atoms): 640 to 1,909 s each on 16 vCPUs (AMD EPYC, Intel Xeon)."]}